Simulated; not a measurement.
{"material": "amorphous Si₅₁Ca₄₉ oxynitride with 34% N", "family": "silicate glasses and oxynitrides", "design": {"base": "Si", "second": "Ca", "second_percent": 49, "third": null, "third_percent": 0, "fourth": null, "fourth_percent": 0, "nitrogen": 34}, "nominal_atomic_percent": {"Ca": 21.39, "N": 19.16, "O": 37.19, "Si": 22.26}, "method": "One cell of this glass, which learned potentials quenched from the melt and DFT then relaxed. One cell's values scatter about the glass's. Springs kept the hot anions from pairing. So fast a quench leaves more disorder than a real glass has, and the composition may really crystallise or unmix. VASP then calculated the cells in r²SCAN+rVV10 at one k-point, without spin. A cell counts as relaxed if no force is over 0.15 eV/Å. A learned potential proposes how the ions follow a strain or a field, and directions in which it slides are pinned. That can leave one cell's modulus a fifth too high. The moduli are Voigt's averages, an upper bound. Neighbours are counted within 1.32 times the cation's usual distance to its three nearest anions, and their means are over the cations. The mean bond length averages each kind of bond's median. The formation energy is from the elements' crystals and molecules, whose runs had their own cutoff and k-meshes, with no correction. The electrons' responses are plain r²SCAN's. The spectrum is of independent electrons on a finer mesh, with the empty bands raised by HSE06's shift. Tauc's line is fitted where α is 30,000 to 200,000 per cm, and no gap is given where it ends well below the cells' lowest transitions. The index is at 633 nm, from ε∞ in a finite field, with that spectrum's dispersion.", "check_against_measurements": {"summary": "Against measurements on dense films and bulk glasses of oxides and oxynitrides, this method's mean error, and its root-mean-square error in a change, were: density 1% low and 5% (45 cases); Young's modulus 18% low and 21% (29 cases); index 1% high and 3% (34 cases); dielectric constant κ 3% low and 37% (76 cases); Tauc gap 13% low and 23% (31 cases, and 1 with no value). Over amorphous materials of all sorts, they were 1% high and 2% for 50 bond lengths, and 1% high and 13% for 53 coordination numbers. No formation energy or thermal conductivity was compared.", "properties": {"density": {"bar": "met", "least_change_taken_as_resolved": "12%"}, "Young's modulus": {"bar": "missed, with an error in a change of 21% (23% among films), against a bar of 11% and 64% for predicting no change", "least_change_taken_as_resolved": "26%"}, "refractive index": {"bar": "missed, with an error in a change of 4.1% among films, against a bar of 3.5% and 19% for predicting no change", "least_change_taken_as_resolved": "7%"}, "dielectric constant κ": {"bar": "missed, with an error in a change of 37% (45% among films), against a bar of 15% and 90% for predicting no change", "least_change_taken_as_resolved": "45%"}, "Tauc gap": {"bar": "missed, with an error in a change of 23%, against a bar of 9% and 39% for predicting no change", "least_change_taken_as_resolved": "26%"}, "mean bond length": {"bar": "missed, with an error in a change of 2.7% among films, against a bar of 2% and 22% for predicting no change", "least_change_taken_as_resolved": "4%"}, "mean coordination number": {"bar": "missed, with an error in a change of 13% (15% among films), against a bar of 10% and 69% for predicting no change", "least_change_taken_as_resolved": "17%"}}}, "atoms_in_the_cell": {"Ca": 20, "N": 18, "O": 37, "Si": 22}, "density_g_per_cm3": 2.851, "youngs_modulus_gpa": 89.525, "mean_coordination": 4.976, "mean_bond_length_angstrom": 2.123, "formation_energy_ev_per_atom": -2.546, "bulk_modulus_gpa": 70.887, "shear_modulus_gpa": 34.713, "failures": [], "structure_from_the_learned_potential": {"cubic_cell_side_angstrom": 10.99, "positions_angstrom": {"Ca": [[7.914, 10.947, 0.114], [10.594, 5.662, 0.405], [9.324, 7.438, 3.813], [4.033, 0.363, 5.403], [0.208, 2.519, 9.24], [7.117, 7.512, 0.392], [5.322, 3.051, 4.06], [3.368, 4.957, 9.799], [6.346, 9.744, 2.978], [3.322, 1.541, 10.132], [9.522, 4.416, 6.032], [3.57, 7.909, 7.338], [10.573, 9.237, 9.588], [3.888, 9.031, 0.906], [1.277, 9.425, 4.767], [3.338, 6.352, 2.922], [6.304, 2.143, 7.907], [0.593, 0.217, 1.637], [7.195, 3.324, 0.192], [0.97, 2.318, 4.611]], "N": [[10.003, 1.767, 2.946], [7.087, 7.689, 4.27], [1.551, 8.369, 0.385], [9.126, 3.981, 1.305], [5.435, 7.175, 6.438], [2.055, 3.29, 10.615], [0.888, 6.436, 2.386], [0.837, 3.729, 2.182], [3.334, 5.298, 6.55], [7.804, 8.487, 7.016], [9.817, 5.014, 3.769], [5.158, 5.505, 4.13], [6.019, 9.904, 5.403], [10.864, 8.991, 2.634], [10.059, 4.794, 9.196], [10.397, 2.293, 6.48], [5.948, 9.566, 10.92], [8.176, 0.333, 6.69]], "O": [[4.743, 0.629, 3.195], [10.105, 7.354, 8.259], [5.676, 1.178, 9.958], [6.208, 10.391, 8.199], [8.115, 5.736, 7.624], [10.703, 10.528, 5.894], [2.15, 0.587, 3.639], [5.42, 7.423, 2.15], [8.165, 9.143, 1.912], [1.922, 7.369, 5.681], [9.585, 7.675, 0.393], [3.828, 10.362, 9.216], [7.405, 5.688, 2.494], [1.484, 0.501, 8.923], [7.499, 5.552, 10.264], [7.483, 1.533, 1.615], [2.971, 0.225, 1.122], [1.226, 6.37, 9.488], [1.747, 8.824, 8.734], [1.396, 4.88, 4.62], [3.997, 3.095, 8.281], [3.612, 7.298, 9.744], [0.67, 5.386, 7.087], [10.637, 1.932, 0.318], [2.755, 10.132, 6.79], [7.783, 3.358, 8.956], [9.611, 6.776, 5.833], [7.727, 0.566, 4.013], [10.011, 10.257, 0.443], [5.466, 4.156, 6.383], [5.965, 1.564, 5.722], [3.321, 4.982, 1.202], [8.696, 10.168, 9.055], [2.566, 8.526, 2.848], [7.705, 3.242, 3.564], [3.32, 2.63, 5.652], [3.309, 2.598, 2.198]], "Si": [[1.197, 8.059, 2.045], [3.881, 3.647, 6.773], [8.32, 1.722, 2.994], [6.234, 6.589, 3.341], [4.984, 5.705, 5.812], [8.548, 4.509, 2.795], [10.364, 2.824, 1.627], [5.465, 10.536, 9.681], [2.09, 7.73, 9.974], [1.804, 5.803, 5.942], [7.766, 10.018, 7.778], [8.843, 7.173, 7.152], [9.828, 0.775, 6.35], [8.342, 4.886, 9.058], [10.988, 5.953, 8.473], [2.399, 10.332, 8.348], [3.32, 0.961, 2.519], [9.685, 8.982, 1.389], [6.528, 8.289, 5.75], [0.433, 5.091, 3.222], [2.35, 3.666, 1.221], [6.962, 0.312, 5.454]]}}, "structure_relaxed_by_dft": {"cubic_cell_side_angstrom": 10.964, "positions_angstrom": {"Ca": [[7.89, 10.909, 0.128], [10.617, 5.637, 0.412], [9.314, 7.407, 3.799], [4.016, 0.364, 5.377], [0.192, 2.523, 9.213], [7.101, 7.476, 0.392], [5.318, 3.032, 4.031], [3.397, 4.948, 9.787], [6.321, 9.704, 2.974], [3.294, 1.54, 10.117], [9.446, 4.415, 6.004], [3.575, 7.904, 7.325], [10.582, 9.263, 9.564], [3.881, 8.999, 0.888], [1.279, 9.398, 4.755], [3.331, 6.353, 2.937], [6.289, 2.115, 7.899], [0.59, 0.204, 1.646], [7.136, 3.293, 0.188], [0.96, 2.308, 4.602]], "N": [[9.982, 1.751, 2.932], [7.092, 7.651, 4.277], [1.534, 8.364, 0.382], [9.104, 3.957, 1.285], [5.425, 7.152, 6.427], [2.035, 3.313, 10.574], [0.9, 6.432, 2.404], [0.834, 3.722, 2.176], [3.332, 5.271, 6.539], [7.789, 8.48, 7.011], [9.79, 5.004, 3.751], [5.159, 5.48, 4.122], [6.0, 9.875, 5.393], [10.837, 8.975, 2.637], [10.023, 4.789, 9.19], [10.364, 2.326, 6.472], [5.931, 9.539, 10.892], [8.158, 0.347, 6.67]], "O": [[4.738, 0.631, 3.178], [10.09, 7.355, 8.256], [5.651, 1.191, 9.959], [6.2, 10.404, 8.183], [8.096, 5.733, 7.614], [10.688, 10.545, 5.844], [2.143, 0.59, 3.615], [5.404, 7.418, 2.162], [8.134, 9.117, 1.902], [1.942, 7.35, 5.659], [9.566, 7.628, 0.417], [3.811, 10.36, 9.181], [7.386, 5.679, 2.469], [1.435, 0.481, 8.899], [7.433, 5.519, 10.244], [7.455, 1.527, 1.611], [2.958, 0.215, 1.1], [1.228, 6.345, 9.484], [1.754, 8.792, 8.702], [1.389, 4.862, 4.621], [3.994, 3.063, 8.27], [3.613, 7.283, 9.732], [0.677, 5.377, 7.084], [10.636, 1.911, 0.311], [2.735, 10.113, 6.757], [7.762, 3.335, 8.937], [9.607, 6.766, 5.825], [7.709, 0.553, 4.001], [9.988, 10.224, 0.447], [5.465, 4.132, 6.373], [5.944, 1.566, 5.7], [3.311, 4.99, 1.206], [8.695, 10.172, 9.039], [2.571, 8.525, 2.837], [7.689, 3.234, 3.556], [3.306, 2.613, 5.632], [3.311, 2.593, 2.168]], "Si": [[1.195, 8.049, 2.044], [3.877, 3.622, 6.761], [8.301, 1.709, 2.985], [6.228, 6.569, 3.338], [4.985, 5.681, 5.805], [8.529, 4.499, 2.768], [10.346, 2.81, 1.615], [5.447, 10.523, 9.663], [2.084, 7.708, 9.956], [1.807, 5.784, 5.94], [7.758, 10.014, 7.764], [8.832, 7.169, 7.144], [9.802, 0.802, 6.324], [8.31, 4.869, 9.046], [10.959, 5.942, 8.465], [2.381, 10.309, 8.317], [3.316, 0.958, 2.493], [9.66, 8.95, 1.393], [6.518, 8.268, 5.746], [0.435, 5.079, 3.223], [2.338, 3.668, 1.211], [6.94, 0.31, 5.439]]}}, "run_times": ["melt and quench on the learned potential PET-MAD-S 1.6 (with VASP's single points, to correct its pressure), 6 runs (96 to 103 atoms): 7,054 to 10,875 s each on 4 vCPUs (AMD EPYC).", "r²SCAN+rVV10 relaxation in VASP, 6 runs (96 to 103 atoms): 418 to 603 s each on 16 vCPUs (AMD EPYC).", "r²SCAN response to a field in VASP, 4 runs (96 to 103 atoms): 1,016 to 2,042 s each on 16 vCPUs (AMD EPYC, Intel Xeon).", "r²SCAN response to a field in VASP (again, by damped steps, as the Born charges had missed their sum rule) (103 atoms): 3,196 s on 16 vCPUs (AMD EPYC).", "r²SCAN+rVV10 force constants in VASP, 4 runs (96 to 103 atoms): 310 to 805 s each on 16 vCPUs (AMD EPYC).", "r²SCAN+rVV10 elastic constants in VASP, 6 runs (96 to 103 atoms): 794 to 1,726 s each on 16 vCPUs (AMD EPYC, Intel Xeon).", "HSE06 levels in VASP, 4 runs (96 to 103 atoms): 137 to 289 s each on 16 vCPUs (AMD EPYC, Intel Xeon).", "r²SCAN optical spectrum in VASP, 4 runs (96 to 103 atoms): 545 to 930 s each on 16 vCPUs (AMD EPYC, Intel Xeon)."]}